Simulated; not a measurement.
{"fragment": "AlCl2F", "formula": "AlCl2F", "face": "γ-TiAl(110)", "about": "Part of a network of reactions for the thermal atomic layer deposition of TiAl on itself. The slab was cut from the crystal at rev-vdW-DF2's lattice (a = 2.808, c = 4.064 Å), and is 8.4 Å thick, with its lowest 57% of atoms held and Al outermost. Its indices are those of the usual four-atom cell, whose a is √2 times that one. In rev-vdW-DF2 it had the lowest surface energy, by only 1 to 3%, of 8 endings of 5 low-index faces that aren't polar, each in its smallest cell, at chemical potentials midway between those of the film's equilibria with its two neighbouring solids. In rev-vdW-DF2's tests of this slab with Cl, CO and an adatom, a finer k-mesh than the energies' moved an energy of adsorption by up to 0.02 eV (1.3%), a wider cell (where the site was the same) by 0.02 eV (1.4%), and more held layers by 0.09 eV (6.0%), where the percentages are of those energies' mean size. The film is taken to be this form of the crystal, though it may grow in another, or be amorphous. The clean slab has no moment in rev-vdW-DF2, but r²SCAN+rVV10 has a magnetic state that is 5 meV an atom lower, which isn't used.", "method": "Plane-wave PAW DFT. rev-vdW-DF2 made the structures and vibrations, from starts that learned potentials proposed, and r²SCAN+rVV10, optB88-vdW and RPBE are single points on those structures. optB88-vdW is close kin to rev-vdW-DF2, so their agreement shows little, and RPBE has no dispersion, so it binds large fragments too weakly. A star marks what is adsorbed. Each fragment is alone in its cell on a clean face, where a film that grows is crowded and rough. Energies are electronic, with no zero-point energy unless they say so. The slab is Al48Ti36, with its lowest 48 atoms held, in a cell of 1.37 nm² by 25 Å, with a dipole correction. Its k-mesh is 2×2 shifted for structures and 3×3 for energies, which are extrapolated from a Gaussian smearing of 0.2 eV. Each energy had a search for lower electronic states. rev-vdW-DF2's also tested for a magnet, and the other methods have spin only where it found one. Free molecules and solids were relaxed in rev-vdW-DF2 too, in cells and meshes of their own, and each method has one cutoff for them and the slab. Atoms count as bonded within 1.22 times the sum of their covalent radii plus 0.1 Å, and hollows of different stacking aren't told apart. Wavenumbers are with the slab held still, so by the reduced mass the stretch of a bond to one of its atoms is too low, by up to about half where that atom is much the lighter.", "search": "The learned potential PET-MAD relaxed 112 starts, which were made by docking it at random sites. It then tried 64 changes to the lowest. Another learned potential relaxed 144 more starts. DFT relaxed 4 of the proposed structures.", "known_errors": ["Against 9 binding energies of H, O and small molecules on Ru, Rh and Ir, derived from measurements, the mean absolute error was 0.33 eV (29% of the mean size) in rev-vdW-DF2, 0.49 (43%) in r²SCAN+rVV10, 0.33 (29%) in optB88-vdW and 0.29 (25%) in RPBE. In rev-vdW-DF2, all of them were too strong. RPBE's error is mostly that of NH₃ and two alkanes, which it binds too weakly or not at all. In rev-vdW-DF2, 7 differences between them of over 0.2 eV (0.61 on average) were 25% off, and 100% had the right sign. So rev-vdW-DF2 missed our pass mark (0.2 eV and 25%, with differences under 50% off and 85% right in sign). Trends between faces are barely tested. No measured case had a halogen, a precursor or a large ligand, or was on Mo or a compound.", "In all 26 whole reactions that were checked against tabulated enthalpies (of metal halides, carbonyls and RuO₄), all four methods put the way from the gaseous precursor to the film too far uphill, by a mean 1.6 to 1.9 eV a molecule (47% to 57% of the mean size). Their spread doesn't show this error, and how it's shared among the steps is unknown.", "A random 75 early fragments were searched again, about three times as hard and from another seed. In rev-vdW-DF2 that found a state over 0.1 eV lower (3% of a mean formation energy) in 6 of them, by at most 0.8 eV. The larger ones among them had had about 50 to 65 starts on PET-MAD, where later ones have 112."], "first_starts_that_became_something_else_on_PET-MAD": {"AlClF* + Cl*": 18}, "adsorption_energy_eV": {"reaction": "AlCl2F(g) → AlCl2F*", "rev-vdW-DF2": -2.12, "r²SCAN+rVV10": -2.32, "optB88-vdW": -2.12, "RPBE": -1.4, "range": "0.92 eV, 46% of their mean size (0.20 eV without RPBE)", "signs": "agree"}, "formation_energy_eV": {"reaction": "Al(solid) + 2 HCl(g) + HF(g) → AlCl2F* + 1.5 H2(g)", "rev-vdW-DF2": -5.37, "r²SCAN+rVV10": -5.67, "optB88-vdW": -5.67, "RPBE": -4.5, "range": "1.17 eV, 22% of their mean size (0.30 eV without RPBE)", "signs": "agree"}, "desorption": {"about": "Whole, by detailed balance with an ideal gas, assuming that every collision sticks with no barrier, on 15 sites a nm². It may react sooner. The adsorbate's atoms vibrate harmonically on a rigid slab, with imaginary modes and those under 50 cm⁻¹ raised to that, which understates the entropy of what is loosely bound.", "°C": [200, 300, 400], "rev-vdW-DF2_zero_point_change_on_adsorbing_eV": 0.01, "free_energy_of_adsorption_at_10_Pa_eV": {"rev-vdW-DF2": [-0.81, -0.54, -0.29], "r²SCAN+rVV10": [-1.0, -0.74, -0.48], "optB88-vdW": [-0.81, -0.54, -0.29], "RPBE": [-0.08, 0.18, 0.44]}, "log10_rate_constant_per_s": {"rev-vdW-DF2": [-4.7, -1.0, 1.7], "r²SCAN+rVV10": [-6.8, -2.7, 0.2], "optB88-vdW": [-4.7, -1.0, 1.7], "RPBE": [3.0, 5.4, 7.1], "range": [9.8, 8.1, 6.9], "range_without_RPBE": [2.1, 1.7, 1.5]}}, "in_rev-vdW-DF2": {"bonded": "Al to 4 Al and 1 Ti; Cl to 1 Al (×2); F to 1 Al", "bonds_to_the_slab_Å": {"Al1–Ti(s)": [2.7], "Al1–Al(s)": [2.7, 2.85, 2.85, 3.09], "Cl2–Al(s)": [2.58], "Cl3–Al(s)": [2.62], "F4–Al(s)": [1.88]}, "own_bonds_Å": {"Al1–Cl2": 2.25, "Al1–Cl3": 2.25, "Al1–F4": 1.85}, "bader_charge_e": -1.31, "bader_charges_e": {"Al1": 1.35, "Cl2": -0.85, "Cl3": -0.84, "F4": -0.97}, "work_function_eV": {"clean": 4.29, "with_it": 4.71}, "d_band_centre_of_the_bonded_atoms_when_clean_eV": 1.13, "largest_move_of_a_slab_atom_Å": 0.17, "wavenumbers_cm-1": "46 74 82 112 122 163 184 206 328 369 406 471", "poses_and_their_eV_above_it_on_the_structures_mesh": [["Al to 4 Al and 1 Ti; Cl to 1 Al (×2); F to 1 Al", 0.0], ["Al to 4 Al and 1 Ti; Cl to 1 Al; F to 1 Al", 0.0], ["Al to 4 Al and 1 Ti; Cl to 1 Al (×2)", 0.27]], "structure_Å": "Al1 0.00 0.00 1.43; Cl2 1.71 -0.84 2.62; Cl3 -1.00 1.67 2.56; F4 -1.34 -1.20 1.87; Ti(s) 0.12 0.20 -1.26; Al(s) 2.23 -1.19 0.12; Al(s) -2.00 -1.26 0.11; Al(s) 2.19 1.62 -0.03; Al(s) -1.90 1.65 0.09"}, "run_times": ["a search for a fragment's poses with the learned potential PET-MAD (88 atoms): 381 s on 16 vCPUs (AMD EPYC).", "relaxations with a learned potential, and not DFT (88 atoms): 20 s on one shared H100.", "rev-vdW-DF2 relaxation of a slab, 5 runs (84 to 88 atoms): 24 to 186 s each on 16 vCPUs (AMD EPYC, Intel Xeon).", "rev-vdW-DF2 single point on a slab, with a search for lower electronic states, 4 runs (84 to 88 atoms): 22 to 260 s each on 16 vCPUs (AMD EPYC).", "r²SCAN+rVV10 single point on a slab, with a search for lower electronic states, 2 runs (84 to 88 atoms): 85 to 298 s each on 16 vCPUs (AMD EPYC, Intel Xeon).", "optB88-vdW single point on a slab, with a search for lower electronic states, 2 runs (84 to 88 atoms): 35 to 38 s each on 16 vCPUs (AMD EPYC).", "RPBE single point on a slab, with a search for lower electronic states, 2 runs (84 to 88 atoms): 26 to 29 s each on 16 vCPUs (AMD EPYC).", "rev-vdW-DF2 force constants of an adsorbate by finite differences in the DFT code (88 atoms): 228 s on 16 vCPUs (AMD EPYC)."]}